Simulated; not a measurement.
{"formula": "Sr2InSnSe5", "space_group": "Cmc2_1", "property": "band gap", "method": {"name": "HSE06, without phonons or spin–orbit coupling, but for the values that name the coupling", "program": "dft", "known_error": "In our tests HSE06 closed several narrow gaps, of up to 0.3 eV, and an optical one of 0.75 eV. A zero can also be false where the real crystal has a lower symmetry."}, "notes": ["The calculation keeps the crystal's symmetry, so it could miss a gap that needs orbitals or charges to order, or atoms to pair."], "values": {"band_gap_eV": 0.0, "band_gap_with_spin_orbit_eV": 0.0}, "structure": {"cell": {"a": 4.165, "b": 18.614, "c": 12.763}, "sites": [["Sr", "4a", 0, 0.1097, 0], ["Sr", "4a", 0, 0.127, 0.3695], ["In", "4a", 0, 0.4392, 0.2322], ["Sn", "4a", 0, 0.2218, 0.6542], ["Se", "4a", 0, 0.0478, 0.6141], ["Se", "4a", 0, 0.2782, 0.0052], ["Se", "4a", 0, 0.3066, 0.3115], ["Se", "4a", 0, 0.3629, 0.6805], ["Se", "4a", 0, 0.4975, 0.9077]], "relaxed_in": "r²SCAN+rVV10", "starting_structure": "a calculated one from the Alexandria database"}, "ground_state": {"method": "r²SCAN+rVV10", "program": "dft", "energy_above_hull_meV_per_atom": 39, "band_gap_eV": 0.0, "band_gap_with_spin_orbit_eV": 0.0, "magnetic_order": "none"}, "notes_on_the_results": {"notes": ["When HSE06 is made self-consistent with spin–orbit coupling, there is still no gap."]}, "run_times": {"this_property": ["HSE06 single point with band energies (18 atoms, 60 k-points, bands at 12 k-points): 1.7 min on 32 vCPUs (AMD EPYC).", "r²SCAN+SOC single point with band energies (18 atoms, 81 k-points, with a search for the band edges over many further k-points): 1.9 min on 16 vCPUs (AMD EPYC).", "HSE06+SOC single point with band energies (18 atoms, 60 k-points, bands at 3 k-points): 33 min on 8 vCPUs (AMD EPYC).", "r²SCAN single point (18 atoms, 20 k-points): 17 s on 4 vCPUs (AMD EPYC).", "r²SCAN single point (18 atoms, 180 k-points): 30 s on 16 vCPUs (AMD EPYC).", "r²SCAN single point with band energies (18 atoms, 120 k-points, bands at 118 k-points): 52 s on 16 vCPUs (AMD EPYC).", "Together these used 6.2 vCPU-hours."]}}